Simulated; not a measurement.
{"formula": "Hf3Cu4", "space_group": "I4/mmm", "property": "Bader charges", "method": {"name": "r²SCAN, with Bader's analysis of the density", "program": "our DFT code", "known_error": "In our tests on over 100 crystals, our DFT code's and VASP's mean charges of an element differed by 0.01 e in the median, and by about 0.3 e at most, in perchlorates, where our DFT code's match a calculation with all the electrons."}, "notes": ["Sites are numbered by element in the order of the structure's list, and are given only where an element's atoms differ by 0.05 e or more.", "A Bader charge is not an oxidation state: in a salt it's usually smaller, and in an alloy it also counts how the atoms share the space.", "Our own script averages the atoms' charges, and gives any maximum of the density on a bond between two like atoms of a non-metal or metalloid to those atoms.", "Electrons between the atoms, as in an electride, count as an atom's unless the density has a maximum there.", "The values leave out spin–orbit coupling."], "caution": "The crystal's structure or ground state is in some doubt; see the notes after the results.", "values": {"mean_charges_e": {"Hf": 1.05, "Cu": -0.71}, "charges_of_unlike_sites_e": {"Hf1": 1.41, "Hf2": 0.87}, "mean_basin_volumes_Å3": {"Hf": 16.0, "Cu": 15.5}, "electrons_outside_the_atoms_per_formula_unit": 0.3}, "structure": {"cell": {"a": 3.262, "c": 20.934}, "sites": [["Hf", "2a", 0, 0, 0], ["Hf", "4e", 0, 0, 0.2971], ["Cu", "4e", 0, 0, 0.129], ["Cu", "4e", 0, 0, 0.4293]], "relaxed_in": "r²SCAN", "starting_structure": "a calculated one, made by putting other elements into a structure from the Materials Project or the Crystallography Open Database and relaxing it with the learned potential PET-OMat"}, "ground_state": {"method": "r²SCAN", "program": "our DFT code", "energy_above_hull_meV_per_atom": 38, "magnetic_order": "ferromagnetic", "kind_of_order_is_decided_in_this_method": false}, "notes_on_the_results": {"notes": ["The density has maxima away from the nuclei, whose 0.30 electrons per formula unit belong to no atom.", "The remaining notes are on the crystal's structure and ground state.", "The magnetic order is undecided, since a rougher run with opposed spins, which are slight within the atomic spheres, ended near or below parallel spins and wasn't followed up. DFT often gives a metal weak moments that the real one lacks, so this one's may not be real."]}, "run_times": {"this_property": ["Our DFT code, r²SCAN single point with Bader charges (7 atoms, 1,125 k-points, spin-polarised): 2.4 min on 4 vCPUs (Intel Xeon)."]}}